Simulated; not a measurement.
{"formula": "V12GaAs3", "space_group": "Pmmm", "property": "optical response and colour of a metal", "method": {"name": "r²SCAN", "program": "dft", "known_error": "In our tests on 21 metals, its reflectance near 633 nm missed the measured one by 4 percentage points in the median, but by 19 to 28 in copper, TiN and AuAl₂, and in an earlier test by 38 in VN."}, "notes": ["The spectrum is that of independent particles, without local fields or spin–orbit coupling. The free electrons' damping isn't calculated, but taken as 0.1 eV. The transitions between bands are smeared by 0.1 eV, and their lifetimes, which would smooth peaks and dips, are left out.", "A reflectance is a flat surface's at normal incidence, and the colour is that of its mirror reflection in daylight. They and ε are means over polarisations. The film is free-standing and has that mean ε, and the sunlight is AM1.5G. The sphere is far smaller than the wavelength, and a value for a range is a mean over photon energy.", "The lowest plasmon is taken as the first energy at which ε₁ rises through zero with an ε₂ under 2, or under 5 if that zero is sharp. The strongest peak of energy loss can lie far higher. Over 8 eV ε₁ often grazes zero, so the plasmon can be many eV wide, and another zero could have counted. Its energy hasn't been tested against measurement."], "structure": {"cell": {"a": 4.721, "b": 4.722, "c": 9.432}, "sites": [["V", "2i", 0.2481, 0, 0], ["V", "2j", 0.2483, 0, 0.5], ["V", "2r", 0, 0.5, 0.1261], ["V", "2r", 0, 0.5, 0.3739], ["V", "4v", 0.5, 0.2473, 0.2523], ["Ga", "1f", 0.5, 0.5, 0], ["As", "1h", 0.5, 0.5, 0.5], ["As", "2q", 0, 0, 0.2498]], "relaxed_in": "r²SCAN", "starting_structure": "a guess, made by putting other elements into another crystal's structure, and relaxing or resizing it with learned potentials"}, "values": {"unscreened_plasma_energy_of_free_electrons_eV": 2.7, "least_unscreened_plasma_energy_over_polarisations_eV": 2.59, "polarisation_of_plasmon_and_onset": "none, as they are those of the mean ε", "lowest_plasmon_eV": 20.94, "interband_onset_eV": null, "reflectance_percent": {"450 nm": 60, "550 nm": 61, "633 nm": 62, "650 nm": 61}, "permittivity_at_633_nm": {"ε1": 2.8, "ε2": 36}, "interband_ε2": {"0.5 eV": 71, "0.75 eV": 50, "1 eV": 41, "1.25 eV": 45, "1.5 eV": 40, "2 eV": 36, "3 eV": 22, "5 eV": 9.5}, "colour_CIELAB": {"L*": 82, "a*": 1, "b*": 1, "C*": 1}, "sunlight_absorbed_by_an_opaque_piece_percent": 38, "daylight_through_a_10_nm_film_percent": 13, "width_of_hyperbolic_range_eV": 0.0, "absorption_of_a_small_sphere_in_water_um2_per_um3": {"400 to 700 nm": 9.7, "700 to 1350 nm": 3.3}, "mean_interband_ε2_from_800_to_2500_nm": 47}, "ground_state": {"method": "r²SCAN", "program": "dft", "energy_above_hull_meV_per_atom": 13, "magnetic_order": "none"}, "notes_on_the_results": {"notes": ["The free electrons' plasma energy is 2.70 eV (2.7 along a, 2.6 along b and 2.8 along c). The mean ε₁ first rises through zero at 0.72 eV, but with an ε₂ of 54 that is too damped to count as a plasmon. The lowest zero that is sharp, or has little loss, is the plasmon at 20.94 eV.", "The mean ε₂ of the transitions between bands is already over 1 at 0.3 eV, the lowest energy that is looked at, so no onset is given. A clear window, in which it stays under 1 just above the plasmon, is looked for only where the plasmon lies under 5 eV.", "The absorption of a small sphere of it in water has no strong, clear peak between 0.5 and 5 eV, but rises to 53 μm² per μm³ by 5 eV. The sphere's plasmon needs ε₁ near −3.5 and a small ε₂.", "From 6.24 eV to 6.54 eV, ε₁ is negative for one polarisation and positive for another, and that is the widest of several such stretches. But to count as hyperbolic it has to be larger in size than ε₂ in both, and no such range is 0.05 eV wide. Within that stretch it comes nearest at 6.32 eV, where ε is −0.48 + 6.7i along a, 0.59 + 6.2i along b and −0.66 + 6.5i along c."]}, "run_times": {"this_property": ["r²SCAN single point with independent-particle optics (16 atoms, 294 k-points, 147-point k-mesh for the optics, 235 bands, k·p interpolation between the k-points): 5.2 min on 4 vCPUs (Intel Xeon)."]}}